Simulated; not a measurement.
{"formula": "Nb3AuZn", "space_group": "P2_13", "property": "plasma frequency and Fermi velocity", "method": {"name": "r²SCAN", "program": "The DFT code and BoltzTraP2 26.3.1", "known_error": "In our tests on 28 metals, its plasma frequencies missed the measured ones by 13% in the median and were mostly too high, most of all in the magnets Fe and FeSn, at 1.7 and 2.6 times the measured."}, "notes": ["BoltzTraP2 interpolated the bands from 680 irreducible k-points. The sums over the Fermi surface are at 300 K, without spin–orbit coupling. The plasma frequency is Drude's, unscreened. All electrons are taken to have one mean free path λ, which isn't calculated. Correlations that make electrons heavier are left out."], "values": {"plasma_frequency_eV": 1.98, "rms_fermi_velocity_1e5_m_per_s": 1.84, "resistivity_times_mean_free_path_1e-16_ohm_m2": 25.0}, "structure": {"cell": {"a": 6.966}, "sites": [["Nb", "12b", 0.0429, 0.1298, 0.7983], ["Au", "4a", 0.5644, 0.5644, 0.5644], ["Zn", "4a", 0.1864, 0.1864, 0.1864]], "relaxed_in": "r²SCAN", "starting_structure": "a calculated one from the Materials Project"}, "ground_state": {"method": "r²SCAN", "program": "dft", "energy_above_hull_meV_per_atom": 50, "magnetic_order": "none"}, "notes_on_the_results": {"notes": ["On their own k-mesh, these sums have 0.75 states per eV and atom at the Fermi level."]}, "run_times": {"this_property": ["r²SCAN single point with band energies, 9 runs (20 atoms, 128 k-points): from 11 s (bands at 22 k-points) to 2.5 min (bands at 320 k-points) on 16 vCPUs, summing to 11 min.", "BoltzTraP2, band interpolation and Boltzmann transport, 5 runs (20 atoms): from 2 s (16 bands, 22 irreducible k-points) to 7 s (16 bands, 680 irreducible k-points) on 4 vCPUs (AMD EPYC), summing to 16 s.", "Together these used 2.9 vCPU-hours."]}}